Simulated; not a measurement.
{"formula": "UBrClF", "space_group": "R3m", "property": "band gap", "method": {"name": "HSE06, without phonons or spin–orbit coupling", "program": "dft", "known_error": "We have no test on such magnets, and in our tests on four magnetic dioxides of actinides HSE06 missed the measured gap by 0.3 eV on average."}, "notes": ["Whether the gap is direct is judged in the zone of the magnetic cell, which is 4 times as large as the crystal's primitive cell and folds its bands.", "Spin–orbit coupling, which is left out, splits a partly filled f shell, and may change this gap markedly.", "The remaining notes are on the crystal's structure and ground state.", "A partly filled 5f shell has several states in r²SCAN, and a calculation can end in one that is up to 0.1 eV per atom above the lowest, with another gap and another ranking of the magnetic orders.", "The ground state's moments on uranium are the spins alone, without the orbital moments that spin–orbit coupling brings. The real moments on uranium, and their order, may be quite different, or they may vanish.", "r²SCAN puts the filled 5f levels of uranium too high and the empty ones too low, so the real gap may be much wider than r²SCAN's, as it was by 1.5 to 2 eV in our tests of three dioxides.", "r²SCAN+rVV10 can choose the wrong magnetic order, or give one to a crystal that really has none."], "values": {"band_gap_eV": 2.73, "gap_type": "direct", "least_direct_gap_eV": 2.73, "band_gap_with_spin_orbit_eV": null}, "structure": {"cell": {"a": 4.16, "c": 19.879}, "sites": [["U", "3a", 0, 0, 0], ["Br", "3a", 0, 0, 0.432], ["Cl", "3a", 0, 0, 0.2464], ["F", "3a", 0, 0, 0.6659]], "relaxed_in": "r²SCAN+rVV10", "starting_structure": "a calculated one from the Alexandria database"}, "ground_state": {"method": "r²SCAN+rVV10", "program": "dft", "energy_above_hull_meV_per_atom": 19, "band_gap_eV": 1.41, "band_gap_with_spin_orbit_eV": 1.24, "magnetic_order": "antiferromagnetic"}, "notes_on_the_results": {"notes": ["HSE06 with spin–orbit coupling isn't set up here for magnets. The change that the coupling makes in r²SCAN+rVV10 would leave a gap of 2.57 eV, but what it does to this partly filled shell there needn't hold in HSE06."]}, "run_times": {"this_property": ["HSE06 single point with band energies, 2 runs (16 atoms, 20 k-points, bands at 8 k-points, spin-polarised): 10 to 35 min each on 16 vCPUs.", "PBEsol+U single point, with its SCF unconverged (16 atoms, 8 k-points, spin-polarised): 6.2 min on 4 vCPUs (Intel Xeon).", "PBEsol+U single point, 2 runs (16 atoms, 8 k-points, spin-polarised): 24 s to 6.4 min each on 4 vCPUs (Intel Xeon).", "PBEsol+U search for the lowest filling of the orbitals (16 atoms, 8 k-points, spin-polarised, light settings): 6.9 min on 4 vCPUs (Intel Xeon).", "Together these used 13 vCPU-hours."]}}